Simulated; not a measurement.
{"material": "Hf0.5Zr0.5O2 with Al on 3.12% of the cation sites, Gd on 3.12% of the cation sites and compensating vacancies on 1.56% of the O sites, stress-free", "wanted": "its permittivity, stiffness and piezoelectric constants", "series": ["Hf0.5Zr0.5O2 with 1 X on cation sites, 1 Gd on cation sites and 1 anion vacancy, in a cell of 32 formula units, stress-free: the element X changes", "Hf0.5Zr0.5O2 with 1 Al on cation sites, 1 X on cation sites and 1 anion vacancy, in a cell of 32 formula units, stress-free: the element X changes", "Fluorite oxides with 1 Al on cation sites, 1 Gd on cation sites and 1 anion vacancy, in a cell of 32 formula units, stress-free: the host changes", "Hf0.5Zr0.5O2 with n Al on cation sites, n Gd on cation sites and n anion vacancies, in a cell of 32 formula units, stress-free: the number n changes"], "method": "Plane-wave PAW DFT in our DFT code, at 0 K, in a neutral periodic cell of 32 formula units, Hf15Zr15AlGdO63, with a smooth cutoff centred at 570 eV (510 in HSE06). Structures were searched with the learned potential PET-MAD, and relaxed on the forces of r²SCAN+rVV10. The cations are in one fixed quasi-random arrangement. Vacancies and guest anions are on the lowest sites that a search of each stress-free phase found. The search for the tetragonal phase leans against forms in which Hf and Zr lose their eighth bond, so such a form can lie lower. The cell's edges are relaxed and its angles held, but for the monoclinic one. The 4f shell of Gd is held in the core. Values in r²SCAN, PBEsol, LDA and HSE06 are each relaxed again in that functional, on its own lattice. Gaps are between the last filled and the first empty level on four k-points that include Γ, after a search for lower electronic states. Optical permittivities and Born charges are by perturbation theory, on k-points that our DFT code refines. The ions' harmonic response, the stiffness and the Berry phases are by finite differences on the k-point (¼, ¼, ¼), and in HSE06 on those four points.", "definitions": "Permittivities are relative and at fixed strain, stiffnesses are at fixed field, and piezoelectric constants are the proper ones. All are those of one domain, with no part from moving walls, hopping defects or a change of phase. Axes 1, 2 and 3 are x, y and z, which lie along or near each cell's a, b and c. In the polar phase a is the long axis, and c points along the polarisation as counted from the fluorite structure. The tetragonal phase has a cell like the fluorite's, and its fourfold axis is that of its largest shift, which is usually a. d33f is along c, with the plane across it clamped. A mean is a third of the trace. The effective polar frequency is that at which one vibration with all the Born charges' strength would give the ions' part of the permittivity. The shifts are means along axis 3, for a field or a strain along it, and linearity is tested only there. Coordinations are Hoppe's effective ones.", "known_errors": ["Mean errors of r²SCAN+rVV10 against measurements at room temperature, with marks that were set beforehand: monoclinic and polar fluorites' static permittivity, 17% on 4 values (mark 25%); bulk yttria-stabilised zirconia's static permittivity, 21% on 4 values (mark 20%) and 44% on 1 change with doping, which misses; doped tetragonal and cubic films' static permittivity, 41% on 6 values (mark 25%), which misses; yttria-stabilised zirconia's optical permittivity, 9% on 1 value (mark 10%).", "For HfO2 and its alloys alone, the sizes were off by these amounts: static permittivity −31 to +145% (8 values).", "For ZrO2 and its alloys alone, the sizes were off by these amounts: static permittivity −11 to +27% (6 values); optical permittivity +9% (1 value).", "Laboratories differ by up to about half on these permittivities. Stiffnesses, piezoelectric constants, strained films and uncompensated vacancies weren't checked against measurements.", "Against denser k-meshes, in one or two doped cells, the semilocal permittivities, stiffnesses and e33 moved by 0.2% at most, and the shears' e by under 2%, but the one k-point splits tetragonal HfO2's two equal principal values by up to 6%.", "In 16 polar cells VASP, along our DFT code's patterns of shifts, differed on average by 2.9% in the ions' part of ε33, 3.7% in e33 and 0.6% in C33.", "In 3 doped hafnias, the standard deviation between two or three quasi-random arrangements was 0 to 2% in the monoclinic phase's mean static permittivity, 1 to 5% in the polar one's, 18 to 39% in the tetragonal one's and 7 to 43% in e33.", "In 5 doped zirconias, the standard deviation between two or three quasi-random arrangements was 0 to 1% in the monoclinic phase's mean static permittivity, 1 to 10% in the polar one's, 2 to 7% in the tetragonal one's and 3 to 32% in e33."], "doubts": ["Some of these results are doubtful; see the notes after them."], "phases": {"polar orthorhombic (Pca2₁)": {"mean_static_permittivity": {"r²SCAN+rVV10": 23.2, "r²SCAN": 24.0, "PBEsol": 24.5, "LDA": 23.1, "HSE06": 23.2}, "static_permittivity_11_22_33": {"r²SCAN+rVV10": [19.4, 24.7, 25.4], "r²SCAN": [19.9, 25.8, 26.3], "PBEsol": [20.6, 26.6, 26.3], "LDA": [19.6, 24.9, 24.8], "HSE06": [19.2, 24.8, 25.6]}, "mean_optical_permittivity": {"r²SCAN+rVV10": 4.79, "r²SCAN": 4.76, "PBEsol": 5.21, "LDA": 5.22, "HSE06": 4.45}, "e33_C_per_m2": {"r²SCAN+rVV10": -1.52, "r²SCAN": -1.39, "PBEsol": -1.45, "LDA": -1.63, "HSE06": -1.38}, "e31_C_per_m2": {"r²SCAN+rVV10": -1.61, "r²SCAN": -1.9, "PBEsol": -1.57, "LDA": -1.2, "HSE06": -2.01}, "e32_C_per_m2": {"r²SCAN+rVV10": -1.58, "r²SCAN": -1.56, "PBEsol": -1.52, "LDA": -1.49, "HSE06": -1.51}, "e15_C_per_m2": {"r²SCAN+rVV10": -0.18, "r²SCAN": -0.25, "PBEsol": -0.19, "LDA": -0.1, "HSE06": -0.28}, "e24_C_per_m2": {"r²SCAN+rVV10": 0.77, "r²SCAN": 0.76, "PBEsol": 0.81, "LDA": 0.84, "HSE06": 0.66}, "d33_pm_per_V": {"r²SCAN+rVV10": -2.4, "r²SCAN": -1.9, "PBEsol": -2.3, "LDA": -3.1, "HSE06": -1.8}, "d31_pm_per_V": {"r²SCAN+rVV10": -3.0, "r²SCAN": -4.5, "PBEsol": -3.0, "LDA": -1.3, "HSE06": -5.3}, "d32_pm_per_V": {"r²SCAN+rVV10": -2.2, "r²SCAN": -2.0, "PBEsol": -2.2, "LDA": -2.3, "HSE06": -1.6}, "d15_pm_per_V": {"r²SCAN+rVV10": -2.3, "r²SCAN": -3.5, "PBEsol": -2.5, "LDA": -1.1, "HSE06": -4.2}, "d24_pm_per_V": {"r²SCAN+rVV10": 9.5, "r²SCAN": 9.6, "PBEsol": 10.7, "LDA": 10.6, "HSE06": 8.1}, "d33f_pm_per_V": {"r²SCAN+rVV10": -3.98, "r²SCAN": -3.67, "PBEsol": -3.97, "LDA": -4.27, "HSE06": -3.57}, "C11_C22_C33_GPa": {"r²SCAN+rVV10": [348, 387, 385], "r²SCAN": [324, 385, 386], "PBEsol": [335, 371, 370], "LDA": [372, 390, 383], "HSE06": [314, 394, 393]}, "C23_C13_C12_GPa": {"r²SCAN+rVV10": [129, 106, 138], "r²SCAN": [128, 97, 128], "PBEsol": [126, 106, 135], "LDA": [134, 122, 153], "HSE06": [129, 91, 124]}, "C44_C55_C66_GPa": {"r²SCAN+rVV10": [83, 78, 116], "r²SCAN": [81, 71, 111], "PBEsol": [77, 73, 110], "LDA": [81, 82, 120], "HSE06": [84, 68, 110]}, "Hill_bulk_and_shear_moduli_GPa": {"r²SCAN+rVV10": [207, 103], "r²SCAN": [199, 99], "PBEsol": [200, 97], "LDA": [218, 104], "HSE06": [197, 99]}, "gap_eV": {"r²SCAN+rVV10": 4.13, "r²SCAN": 4.21, "PBEsol": 3.69, "LDA": 3.66, "HSE06": 5.36}, "lattice_constants_A": {"r²SCAN+rVV10": [5.258, 5.051, 5.083], "r²SCAN": [5.276, 5.063, 5.097], "PBEsol": [5.249, 5.046, 5.076], "LDA": [5.2, 5.008, 5.034], "HSE06": [5.269, 5.057, 5.091]}, "what_explains_them_in_r²SCAN+rVV10": {"volume_per_cation_site_A3": 33.75, "density_g_per_cm3": 8.054, "by_element": {"Al": {"coordination": 4.9, "bond_A": 1.882, "bader_charge_e": 2.57, "mean_born_charge_e": 3.09, "shift_against_O_pm_per_MV_per_cm": 0.77, "shift_against_O_pm_per_percent_of_strain": -1.43}, "Hf": {"coordination": 6.7, "bond_A": 2.127, "bader_charge_e": 2.73, "mean_born_charge_e": 5.21, "shift_against_O_pm_per_MV_per_cm": 0.83, "shift_against_O_pm_per_percent_of_strain": -1.03}, "Zr": {"coordination": 6.5, "bond_A": 2.14, "bader_charge_e": 2.69, "mean_born_charge_e": 5.29, "shift_against_O_pm_per_MV_per_cm": 0.91, "shift_against_O_pm_per_percent_of_strain": -1.14}, "Gd": {"coordination": 6.8, "bond_A": 2.29, "bader_charge_e": 2.21, "mean_born_charge_e": 4.04, "shift_against_O_pm_per_MV_per_cm": 1.01, "shift_against_O_pm_per_percent_of_strain": -1.83}, "O": {"coordination": 3.3, "bond_A": 2.125, "bader_charge_e": -1.37, "mean_born_charge_e": -2.61}}, "largest_shear_stress_that_the_held_shape_leaves_GPa": 1.0, "anions'_mean_polar_shift_A": 0.253, "vacancies'_and_guest_anions'_sites": [{"what": "anion vacancy", "bonded_sites": ["Al", "Hf", "Zr"], "nearest_dopant_A": 2.0}], "effective_polar_frequency_per_cm": 301, "ions'_part_of_the_permittivity_33": {"linear": 20.6, "between fields of ±1 MV/cm": 20.7}, "with_the_ions_clamped": {"e33_C_per_m2": 0.58, "C33_GPa": 435}, "ions'_part_of_e33_C_per_m2": {"linear": -2.1, "between strains of ±0.5%": -2.1}}}, "tetragonal (P4₂/nmc)": {"mean_static_permittivity": {"r²SCAN+rVV10": 46.0, "r²SCAN": 69.6, "PBEsol": 46.1, "LDA": 41.5, "HSE06": 51.1}, "static_permittivity's_principal_values": {"r²SCAN+rVV10": [19.1, 41.1, 77.7], "r²SCAN": [19.8, 41.4, 147.6], "PBEsol": [20.6, 44.1, 73.7], "LDA": [20.8, 49.3, 54.5], "HSE06": [19.4, 40.3, 93.5]}, "mean_optical_permittivity": {"r²SCAN+rVV10": 4.83, "r²SCAN": 4.8, "PBEsol": 5.26, "LDA": 5.3, "HSE06": 4.5}, "Hill_bulk_and_shear_moduli_GPa": {"r²SCAN+rVV10": [184, 55]}, "gap_eV": {"r²SCAN+rVV10": 4.61, "r²SCAN": 4.64, "PBEsol": 4.12, "LDA": 4.11, "HSE06": 5.81}, "lattice_constants_A": {"r²SCAN+rVV10": [5.186, 5.076, 5.075], "r²SCAN": [5.211, 5.087, 5.089], "PBEsol": [5.171, 5.07, 5.068], "LDA": [5.101, 5.029, 5.022], "HSE06": [5.197, 5.079, 5.082]}, "share_of_Hf_and_Zr_with_eight_bonds_of_those_that_vacancies_allow": {"r²SCAN+rVV10": 0.8, "r²SCAN": 0.65, "PBEsol": 0.72, "LDA": 0.99, "HSE06": 0.69}, "what_explains_them_in_r²SCAN+rVV10": {"volume_per_cation_site_A3": 33.39, "density_g_per_cm3": 8.139, "by_element": {"Al": {"coordination": 4.0, "bond_A": 1.811, "bader_charge_e": 2.59, "mean_born_charge_e": 3.18, "shift_against_O_pm_per_MV_per_cm": 0.48}, "Hf": {"coordination": 6.4, "bond_A": 2.127, "bader_charge_e": 2.73, "mean_born_charge_e": 5.23, "shift_against_O_pm_per_MV_per_cm": 2.41}, "Zr": {"coordination": 6.6, "bond_A": 2.145, "bader_charge_e": 2.69, "mean_born_charge_e": 5.35, "shift_against_O_pm_per_MV_per_cm": 2.35}, "Gd": {"coordination": 7.8, "bond_A": 2.349, "bader_charge_e": 2.22, "mean_born_charge_e": 4.05, "shift_against_O_pm_per_MV_per_cm": 2.62}, "O": {"coordination": 3.2, "bond_A": 2.127, "bader_charge_e": -1.37, "mean_born_charge_e": -2.63}}, "largest_shear_stress_that_the_held_shape_leaves_GPa": 1.4, "anions'_mean_tetragonal_shift_along_a_b_c_A": [0.27, 0.05, 0.0], "vacancies'_and_guest_anions'_sites": [{"what": "anion vacancy", "bonded_sites": ["Hf", "Hf", "Zr", "Zr"], "nearest_dopant_A": 4.0}], "effective_polar_frequency_per_cm": 202, "ions'_part_of_the_permittivity_33": {"linear": 57.8, "between fields of ±1 MV/cm": 55.9}}}, "monoclinic (P2₁/c)": {"mean_static_permittivity": {"r²SCAN+rVV10": 18.5, "r²SCAN": 18.9, "PBEsol": 19.6, "LDA": 18.5, "HSE06": 18.2}, "static_permittivity's_principal_values": {"r²SCAN+rVV10": [15.6, 19.5, 20.3], "r²SCAN": [16.1, 19.9, 20.7], "PBEsol": [16.5, 20.7, 21.6], "LDA": [15.6, 19.5, 20.6], "HSE06": [15.7, 19.0, 19.8]}, "mean_optical_permittivity": {"r²SCAN+rVV10": 4.67, "r²SCAN": 4.63, "PBEsol": 5.05, "LDA": 5.06, "HSE06": 4.33}, "Hill_bulk_and_shear_moduli_GPa": {"r²SCAN+rVV10": [183, 97]}, "gap_eV": {"r²SCAN+rVV10": 4.29, "r²SCAN": 4.3, "PBEsol": 3.78, "LDA": 3.77, "HSE06": 5.41}, "lattice_constants_A": {"r²SCAN+rVV10": [5.268, 5.123, 5.2], "r²SCAN": [5.299, 5.146, 5.201], "PBEsol": [5.274, 5.124, 5.189], "LDA": [5.219, 5.079, 5.155], "HSE06": [5.3, 5.15, 5.186]}, "what_explains_them_in_r²SCAN+rVV10": {"angles_deg": [90.0, 90.0, 99.3], "volume_per_cation_site_A3": 34.62, "density_g_per_cm3": 7.851, "by_element": {"Al": {"coordination": 4.9, "bond_A": 1.907, "bader_charge_e": 2.59, "mean_born_charge_e": 3.35, "shift_against_O_pm_per_MV_per_cm": 0.58}, "Hf": {"coordination": 6.7, "bond_A": 2.125, "bader_charge_e": 2.72, "mean_born_charge_e": 5.14, "shift_against_O_pm_per_MV_per_cm": 0.52}, "Zr": {"coordination": 6.6, "bond_A": 2.137, "bader_charge_e": 2.68, "mean_born_charge_e": 5.22, "shift_against_O_pm_per_MV_per_cm": 0.58}, "Gd": {"coordination": 6.7, "bond_A": 2.284, "bader_charge_e": 2.2, "mean_born_charge_e": 3.99, "shift_against_O_pm_per_MV_per_cm": 0.51}, "O": {"coordination": 3.4, "bond_A": 2.126, "bader_charge_e": -1.36, "mean_born_charge_e": -2.58}}, "largest_shear_stress_that_the_held_shape_leaves_GPa": 0.5, "vacancies'_and_guest_anions'_sites": [{"what": "anion vacancy", "bonded_sites": ["Al", "Hf", "Zr"], "nearest_dopant_A": 2.0}], "effective_polar_frequency_per_cm": 343, "ions'_part_of_the_permittivity_33": {"linear": 14.6, "between fields of ±1 MV/cm": 14.6}}}}, "changes": {"from": "Hf0.5Zr0.5O2, stress-free", "the polar phase's mean static permittivity": {"r²SCAN+rVV10": 0.3, "r²SCAN": 0.4, "PBEsol": 0.3, "LDA": 0.4, "HSE06": 0.5, "methods_agree_on_the_sign": "yes"}, "the polar phase's e33, in C/m²": {"r²SCAN+rVV10": 0.0, "r²SCAN": -0.02, "PBEsol": -0.01, "LDA": -0.02, "HSE06": -0.03, "methods_agree_on_the_sign": "too close to tell"}, "the polar phase's d33 with its plane clamped, in pm/V": {"r²SCAN+rVV10": -0.1, "r²SCAN": -0.19, "PBEsol": -0.15, "LDA": -0.11, "HSE06": -0.25, "methods_agree_on_the_sign": "yes"}, "the tetragonal phase's mean static permittivity": {"r²SCAN+rVV10": -14.2, "r²SCAN": -7.7, "PBEsol": -17.3, "LDA": -4.7, "HSE06": -11.8, "methods_agree_on_the_sign": "yes"}, "the monoclinic phase's mean static permittivity": {"r²SCAN+rVV10": 0.0, "r²SCAN": 0.1, "PBEsol": 0.2, "LDA": 0.0, "HSE06": 0.1, "methods_agree_on_the_sign": "too close to tell"}}, "r²SCAN+rVV10_structure_of_the_polar_phase": {"cell_A": [[10.515, 0.0, 0.0], [0.0, 10.103, 0.0], [0.0, 0.0, 10.166]], "fractional_positions": {"Al": "0.9476 0.9713 0.9665", "Hf": "0.9854 0.9897 0.5036; 0.0201 0.7602 0.2489; 0.9857 0.4942 0.5019; 0.0145 0.2569 0.7514; 0.7350 0.7585 0.4970; 0.7343 0.2574 0.5002; 0.5147 0.7600 0.7513; 0.5178 0.7593 0.2523; 0.4891 0.4946 0.9997; 0.4847 0.4899 0.4997; 0.5161 0.2597 0.7486; 0.2672 0.9893 0.2556; 0.2328 0.7602 0.0050; 0.2336 0.7591 0.5051; 0.2537 0.2632 0.9894", "Zr": "0.0126 0.7602 0.7551; 0.9881 0.4868 0.0026; 0.0124 0.2631 0.2663; 0.7585 0.9957 0.7423; 0.7762 0.9910 0.2439; 0.7338 0.7542 0.0023; 0.7682 0.4931 0.2522; 0.7399 0.2564 0.0011; 0.4835 0.9922 0.0023; 0.4849 0.9878 0.5016; 0.5197 0.2574 0.2503; 0.2605 0.9940 0.7557; 0.2637 0.4997 0.7482; 0.2670 0.4943 0.2483; 0.2365 0.2574 0.5017", "Gd": "0.7623 0.4935 0.7499", "O": "0.8517 0.8593 0.8684; 0.8834 0.8531 0.6202; 0.8685 0.8540 0.3687; 0.8966 0.8557 0.1124; 0.9400 0.5968 0.8345; 0.8234 0.5930 0.5555; 0.9390 0.5878 0.3175; 0.8183 0.5867 0.0712; 0.8774 0.3448 0.8807; 0.8881 0.3493 0.6204; 0.8675 0.3557 0.3784; 0.8890 0.3526 0.1304; 0.9330 0.0837 0.8153; 0.8171 0.0881 0.5647; 0.9389 0.0890 0.3240; 0.8496 0.0917 0.0634; 0.6057 0.9026 0.8727; 0.6324 0.8880 0.6232; 0.6178 0.8936 0.3746; 0.6409 0.8931 0.1250; 0.6743 0.6711 0.8305; 0.5719 0.6538 0.5751; 0.6841 0.6603 0.3202; 0.5672 0.6583 0.0775; 0.6110 0.3855 0.8805; 0.6262 0.3850 0.6180; 0.6175 0.3923 0.3743; 0.6401 0.3927 0.1248; 0.6833 0.1613 0.8208; 0.5714 0.1503 0.5767; 0.6904 0.1588 0.3180; 0.5765 0.1527 0.0757; 0.3580 0.8612 0.8779; 0.3817 0.8556 0.6277; 0.3670 0.8525 0.3773; 0.3907 0.8574 0.1268; 0.4332 0.5941 0.8235; 0.3212 0.5916 0.5702; 0.4346 0.5895 0.3198; 0.3179 0.5881 0.0702; 0.3691 0.3633 0.8693; 0.3836 0.3553 0.6232; 0.3660 0.3565 0.3720; 0.3934 0.3565 0.1196; 0.4240 0.1025 0.8321; 0.3183 0.0911 0.5783; 0.4349 0.0908 0.3244; 0.3069 0.0936 0.0779; 0.0956 0.8936 0.8970; 0.1328 0.8943 0.6336; 0.1172 0.8920 0.3841; 0.1489 0.8801 0.1414; 0.1857 0.6680 0.8230; 0.0728 0.6560 0.5790; 0.1856 0.6568 0.3293; 0.0774 0.6444 0.0835; 0.1225 0.3964 0.8752; 0.1345 0.3913 0.6259; 0.1172 0.3959 0.3764; 0.1363 0.3559 0.1228; 0.1743 0.1567 0.8358; 0.0699 0.1553 0.5744; 0.1805 0.1560 0.3225"}}, "notes_on_the_results": {"doubts": ["In r²SCAN, PBEsol and HSE06 the tetragonal cell has distorted with the cell's own period, and only 65 to 72% of the Hf and Zr that could have eight bonds keep them. That can halve its permittivity. The other methods are in a less distorted form.", "The methods disagree widely on the tetragonal phase's mean static permittivity: from 41.5 to 69.6."]}, "run_times": ["one phase's search with PET-MAD, and its r²SCAN+rVV10 relaxations in our DFT code, 6 runs (95 atoms): 771 to 2,335 s each on 8 vCPUs (AMD EPYC, Intel Xeon).", "r²SCAN+rVV10 relaxations and responses to fields and strains, for 3 phases, in our DFT code (95 atoms): 4,157 s on 16 vCPUs (Intel Xeon).", "the phases relaxed again in r²SCAN, in our DFT code, with steps from PET-MAD (95 atoms): 1,044 s on 8 vCPUs (Intel Xeon).", "r²SCAN relaxations and responses to fields and strains, for 3 phases, in our DFT code (95 atoms): 3,158 s on 16 vCPUs (AMD EPYC).", "the phases relaxed again in PBEsol, in our DFT code, with steps from PET-MAD (95 atoms): 189 s on 8 vCPUs (AMD EPYC).", "PBEsol relaxations and responses to fields and strains, for 3 phases, in our DFT code (95 atoms): 1,760 s on 16 vCPUs (Intel Xeon).", "the phases relaxed again in LDA, in our DFT code, with steps from PET-MAD (95 atoms): 175 s on 8 vCPUs (AMD EPYC).", "LDA relaxations and responses to fields and strains, for 3 phases, in our DFT code (95 atoms): 2,817 s on 16 vCPUs (Intel Xeon).", "HSE06 relaxations and responses to fields and strains, for 3 phases, in our DFT code (95 atoms): 526 s on one H100."]}